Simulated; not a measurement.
{"formula": "SrBi", "space_group": "P6_3/mmc", "property": "orbital make-up of the electronic states", "method": {"name": "r²SCAN+rVV10, with Löwdin's projections of the states", "program": "our DFT code", "known_error": "In our tests on 61 crystals, our DFT code and VASP agreed within 0.05 eV on a centre and 1 point on a share nine times in ten, but another choice of orbitals often changes a share by 10 to 60% of itself, and typically moves a centre by 0.1 eV, or by 0.3 for an early metal's d and 0.7 for a metal's p."}, "notes": ["Our DFT code projects the states on free atoms' orbitals, made orthogonal by Löwdin's method, and our own script averages over energy, so counts and shares are approximate.", "A shell's centre is the mean energy of the middle 80% of its filled states, over all its element's atoms, and its marks are the means around their 10% and 90% points. Its count includes its share of the bonds, so a formally empty shell has one too.", "Energies are from the Fermi level, and states are counted down to −17 eV. A shell may have gaps between its marks, so its centre is a mean and needn't be a level. Weight in a distant band can pull a mark far out, and the centre too.", "Densities of states are of both spins, and are converged to about 5%, except beside narrow peaks and in dips. Those at the Fermi level are averaged over about 0.1 eV, so beside a steep edge they take in its tail.", "The rest of the states lies in shells that aren't named, such as most elements' outer s, or in no orbital, as between the atoms. Most metals' empty p shells aren't projected on, so their neighbours' counts and shares take in part of that weight.", "The empty d shell of Sr is projected on for the shares, and not for the counts.", "The d shell of Sr is wide enough to take in part of the neighbours' states, so its weight at the Fermi level can be too high.", "These states are calculated without spin–orbit coupling, which would split Bi 6p."], "values": {"filled_shells": {"Bi 6s": {"electrons_per_atom": 1.8, "centre_eV": -10.06, "lower_mark_eV": -10.8, "upper_mark_eV": -8.6}, "Bi 6p": {"electrons_per_atom": 4.4, "centre_eV": -1.4, "lower_mark_eV": -2.8, "upper_mark_eV": -0.5}}, "states_at_the_fermi_level_per_eV_per_atom": 0.28, "mean_states_per_eV_per_atom_in_ranges_from_the_fermi_level": {"−1.5 to 0 eV": 0.98, "−0.3 to 0 eV": 0.38, "0 to 0.3 eV": 0.2, "0 to 1.5 eV": 0.17}, "shares_at_the_fermi_level_percent": {"Bi 6p": 72, "Sr 4d": 24, "Bi 6s": 3, "the rest": 2}, "states_at_the_fermi_level_per_eV_per_atom_of_its_element": {"Sr 4d": 0.13, "Bi 6s": 0.015, "Bi 6p": 0.4}}, "structure": {"cell": {"a": 5.17, "c": 6.754}, "sites": [["Sr", "2c", "1/3", "2/3", 0.25], ["Bi", "2a", 0, 0, 0]], "relaxed_in": "r²SCAN+rVV10", "starting_structure": "a calculated one from the Alexandria database"}, "ground_state": {"method": "r²SCAN+rVV10", "program": "our DFT code", "energy_above_hull_meV_per_atom": 6, "magnetic_order": "none"}, "notes_on_the_results": {"notes": ["Within 1.5 eV of the Fermi level the density of states, per eV and atom and averaged over about 0.1 eV, is highest (1.48) at −1.05 eV. It stays above half of that from −1.43 to −0.38 eV. Within 1.5 eV of the Fermi level it is lowest (0.10) at +0.55 eV.", "The remaining notes are on the crystal's structure and ground state.", "Spin–orbit coupling takes the ground state's density of states at the Fermi level from 0.28 to 0.43 per eV per atom."]}, "run_times": {"this_property": ["Our DFT code, r²SCAN+rVV10 single point with density of states, 2 runs (4 atoms, 384 k-points, 2,250-point k-mesh for the density of states): 31 to 44 s each on 4 vCPUs (AMD EPYC).", "Of these, the runs added for the analysis of the shells (methods run: r²SCAN+rVV10) used 2.1 vCPU-minutes.", "Of these, the runs added for the analysis of the Fermi level (methods run: r²SCAN+rVV10) used 2.9 vCPU-minutes.", "A calculation may also rest on runs that weren't added for it."]}}